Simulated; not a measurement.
{"formula": "BiMnSnO6", "space_group": "P4_2nm", "property": "surface energy and band edges", "of": {"face": "(1 0 0)", "termination": "O, with 2 O at 0.14 Å, BiMnSn at 1.02 Å, 2 O at 1.89 Å, O at 2.02 Å, O at 2.38 Å, 2 O at 2.52 Å, BiMnSn at 3.39 Å and 2 O at 4.27 Å beneath it as cut"}, "method": {"name": "r²SCAN on a slab, with HSE06 for the band edges that are marked so", "program": "dft", "known_error": "Magnets with a gap are untested, and on ten faces of other crystals ionisation energies were on average 0.8 eV too low in r²SCAN and 0.4 eV off in HSE06, and up to 1.7 and 1.1 too low."}, "notes": ["The slab was started in the crystal's magnetic order, and no other was tried at the face.", "The moments are sizes, for each element's outermost atoms, however deep those lie. Each is within a sphere whose radius is about 0.4 of its atom's shortest bond, so a change in that bond at the face changes the value by that alone.", "The cut breaks 4.4 Bi–O (2.17 Å), 4.4 Mn–O (1.94 Å) and 4.4 Sn–O (2.08 Å) bonds per nm², for the two new faces together.", "The slab's atoms weren't shaken in DFT, so any distortion that orders the orbitals at the face may have been missed. In our tests with a U on six faces whose ions have a choice of orbitals, shaking lowered two surface energies, by 12 and 23%.", "The slab is bare and stoichiometric. A learned potential (PET-OMat) chose its cut and starting positions, from which r²SCAN relaxed it, with its middle held. A reconstruction may have been missed.", "The remaining notes are on the crystal's structure and ground state.", "A non-collinear magnetic order, of which none was calculated, may be lower.", "r²SCAN can choose the wrong magnetic order, or give one to a crystal that really has none."], "caution": "Some of these results are doubtful; see the notes after them.", "values": {"surface_energy_J_per_m2": 0.96, "ionisation_energy_eV": 6.37, "electron_affinity_eV": 6.23, "ionisation_energy_hse06_eV": 6.77, "electron_affinity_hse06_eV": 6.12, "gap_at_face_eV": 0.13, "tensile_surface_stress_averaged_over_directions_N_per_m": 0.6, "outer_atoms_move_out_from_slab_middle_A": {"O": 0.1}, "moment_within_spheres_of_topmost_atoms_μB": {"Mn": 1.8}, "their_moment_within_spheres_in_the_crystal_μB": {"Mn": 2.39}}, "structure": {"cell": {"a": 4.751, "c": 9.558}, "sites": [["Bi", "2a", 0, 0, 0], ["Mn", "2a", 0, 0, 0.3316], ["Sn", "2a", 0, 0, 0.6687], ["O", "4c", 0.1759, 0.1759, 0.4917], ["O", "4c", 0.1914, 0.1914, 0.1886], ["O", "4c", 0.2125, 0.2125, 0.8258]], "relaxed_in": "r²SCAN", "starting_structure": "a calculated one from the Alexandria database", "slab": {"atoms": 108, "thickness_A": 28.5, "surface_cell": {"a": 4.75, "b": 9.56, "gamma": 89.9}}}, "ground_state": {"method": "r²SCAN", "program": "dft", "energy_above_hull_meV_per_atom": 126, "magnetic_order": "antiferromagnetic"}, "notes_on_the_results": {"notes": ["In r²SCAN+U (U = 1.7 eV on Mn) the crystal is a metal. Here it's relaxed and cut without the U, which our slabs keep only for closed shells, or for magnets with a clear gap. The slab's d or f electrons may still have settled in other orbitals than the crystal's, which isn't checked directly.", "The values leave out spin–orbit coupling, which takes the crystal's gap from 0.13 to 0.11 eV, and can move both band edges.", "Another cut of this face gives 0.96 J/m².", "The remaining notes are on the crystal's structure and ground state.", "In its magnetic order, a distortion shifts atoms by up to 0.01 Å, which is averaged out in the structure that is given.", "The ground state's band edges weren't searched for again with spin–orbit coupling, so its gap with that may be too wide.", "Without a U, the gap in r²SCAN of a compound with moments on an open d shell can be several times too narrow."]}, "run_times": {"this_property": ["The learned potential PET-OMat, first guess at the structure, which DFT may not use (36 atoms): 10 s on 4 vCPUs (AMD EPYC).", "The learned potential PET-OMat, screening and relaxations of candidate slabs, 5 runs: from 10 s (at most 96 atoms) to 9.6 min (at most 200 atoms, 9 faces) on 16 vCPUs (AMD EPYC), summing to 16 min.", "r²SCAN single point, 16 runs (spin-polarised): from 35 s (72 atoms, 8 k-points, cell with vacuum) to 10 min (144 atoms, 9 k-points, cell with vacuum) on 16 vCPUs, summing to 62 min.", "r²SCAN single point, 4 runs (spin-polarised, cell with vacuum): from 16 min (216 atoms, 30 k-points) to 44 min (180 atoms, 36 k-points) on 32 vCPUs (Intel Xeon), summing to 1.9 h.", "r²SCAN relaxation in a fixed cell, 8 runs (spin-polarised, cell with vacuum): from 3.3 min (72 atoms, 15 k-points, 10 steps) to 19 min (216 atoms, 6 k-points, 8 steps) on 16 vCPUs, summing to 74 min.", "r²SCAN relaxation in a fixed cell, 2 runs (spin-polarised, cell with vacuum): 23 min (180 atoms, 16 k-points, 16 steps) and 40 min (216 atoms, 12 k-points, 9 steps) on 32 vCPUs.", "r²SCAN single point with band energies (216 atoms, 30 k-points, bands at 14 k-points, spin-polarised, cell with vacuum): 30 min on 32 vCPUs (Intel Xeon).", "r²SCAN single point with band energies, 4 runs (spin-polarised): from 10 s (36 atoms, 20 k-points, bands at 1 k-point) to 8.2 min (108 atoms, 18 k-points, bands at 22 k-points, cell with vacuum) on 16 vCPUs, summing to 13 min.", "HSE06 single point with band energies, 5 runs (36 atoms, 20 k-points, spin-polarised): from 82 s to 4.6 min (both of those: bands at 4 k-points) on 16 vCPUs, summing to 13 min.", "PBEsol+U single point, 6 runs (36 atoms, 6 k-points, spin-polarised): 14 to 22 s each on 4 vCPUs (Intel Xeon), summing to 2.0 min.", "PBEsol+U search for the lowest filling of the orbitals (36 atoms, 6 k-points, spin-polarised, light settings): 28 s on 4 vCPUs (Intel Xeon).", "HSE06 single point, 2 runs (72 atoms, 8 k-points, spin-polarised, cell with vacuum): 9.0 to 17 min each on 16 vCPUs.", "HSE06 single point (108 atoms, 6 k-points, spin-polarised, cell with vacuum): 17 min on 32 vCPUs (Intel Xeon).", "Together these used 174 vCPU-hours.", "These runs were for 4 cuts of its faces together."]}}